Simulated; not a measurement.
{"formula": "NaNiNpS3", "space_group": "Cmcm", "property": "electric field gradients and quadrupole couplings", "method": {"name": "r²SCAN", "program": "our DFT code", "known_error": "In our tests on 74 crystals, none a known magnet or with a U, 83 quadrupole couplings lay typically 10% from the measured ones, but small ones can be far off, and in four salts with nearly degenerate d orbitals Fe's Mössbauer splittings were mostly 1.6 to 3 times too large."}, "notes": ["The gradients are for atoms at rest. Vzz is the tensor's principal value of largest size. A coupling is the size of eQVzz/h, for the isotope's tabulated quadrupole moment Q (Stone, IAEA, INDC(NDS)-0833, 2021). A site's number counts its element's sites in the structure's order.", "Spin–orbit coupling is left out, which can move the gradients at and beside Np. In our tests it moved some heavy elements' by next to nothing, and Bi's in Bi₂Se₃ by over half.", "The gradient at Ni is less sure than the known error says. In our repeats of gradients over 0.3 × 10²¹ V/m² that passed our other checks, our DFT code's and VASP's sizes differed by over a quarter at 17 of 48 sites of Ni and 12 of 44 of Ir, against 4% of all others.", "The gradients are those of the magnetic state, whose order, uneven filling of the orbitals or slight distortion can give a site a gradient or an asymmetry that the structure's symmetry forbids. Where it makes a site's atoms differ, the largest is given. An NQR line leaves out the hyperfine field of that order, which would split it.", "The remaining notes are on the crystal's structure and ground state.", "A partly filled 5f shell has several states in r²SCAN, and a calculation can end in one that is up to 0.1 eV per atom above the lowest, with another gap and another ranking of the magnetic orders.", "The ground state's moments on neptunium are the spins alone, without the orbital moments that spin–orbit coupling brings. The real moments on neptunium, and their order, may be quite different, or they may vanish.", "r²SCAN puts the filled 5f levels of neptunium too high and the empty ones too low, which can close a gap, and then makes its magnetic order unreliable.", "Without a U, r²SCAN can turn an insulating sulfide or selenide with moments into a metal, as r²SCAN did GaV₄S₈ in our tests, though most such metals had no gap in HSE06 either.", "r²SCAN can give a metal moments that are too large, or that the real one lacks, and can choose the wrong order."], "caution": "Some of these results are doubtful; see the notes after them.", "values": {"sites": {"Na": {"Vzz_1e21_V_per_m2": -0.28, "asymmetry": 0.24, "Vzz_axis": "along a", "isotope": "23Na", "quadrupole_coupling_size_MHz": 0.713, "highest_NQR_line_MHz": 0.36}, "Ni": {"Vzz_1e21_V_per_m2": 2.98, "asymmetry": 0.37, "isotope": "61Ni", "quadrupole_coupling_size_MHz": 11.7, "highest_NQR_line_MHz": 5.96}, "Np": {"Vzz_1e21_V_per_m2": null}, "S1": {"Vzz_1e21_V_per_m2": -5.06, "asymmetry": 0.96, "isotope": "33S", "quadrupole_coupling_size_MHz": 8.49, "highest_NQR_line_MHz": 4.85}, "S2": {"Vzz_1e21_V_per_m2": 5.42, "asymmetry": 0.02, "isotope": "33S", "quadrupole_coupling_size_MHz": 9.1, "highest_NQR_line_MHz": 4.55}}}, "structure": {"cell": {"a": 3.922, "b": 12.638, "c": 10.322}, "sites": [["Na", "4c", 0, 0.2477, 0.25], ["Ni", "4c", 0, 0.52, 0.25], ["Np", "4a", 0, 0, 0], ["S", "4c", 0, 0.9277, 0.25], ["S", "8f", 0, 0.3668, 0.5795]], "relaxed_in": "r²SCAN", "starting_structure": "a calculated one from the Open Quantum Materials Database"}, "ground_state": {"method": "r²SCAN", "program": "our DFT code", "energy_above_hull_meV_per_atom": 51, "magnetic_order": "ferrimagnetic", "kind_of_order_is_decided_in_this_method": false}, "notes_on_the_results": {"notes": ["In 10²¹ V/m², Vzz comes out as −17.1 (asymmetry 0.82) at Np. That isn't given as a value, since the f shell may be partly filled, and this calculation can't be relied on for which of its orbitals are filled.", "At Ni, S1 and S2, a coarser mesh of k-points may change the gradient by up to a quarter, or by 0.04 × 10²¹ V/m² where it is small.", "Where the asymmetry is near 1, Vzz's sign and axis say little.", "The remaining notes are on the crystal's structure and ground state.", "The magnetic order is undecided, since the lowest states are too close to rank with confidence."]}, "run_times": {"this_property": ["Our DFT code, r²SCAN single point with electric field gradients, 2 runs (12 atoms, spin-polarised): 4.2 min (800 k-points) and 4.7 min (432 k-points) on 16 vCPUs (Intel Xeon)."]}}